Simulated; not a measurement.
{"formula": "MgNiRhZn", "space_group": "F-43m", "property": "plasma frequency and Fermi velocity", "method": {"name": "r²SCAN", "program": "The DFT code and BoltzTraP2 26.3.1", "known_error": "In our tests on 28 metals, its plasma frequencies missed the measured ones by 13% in the median and were mostly too high, most of all in the magnets Fe and FeSn, at 1.7 and 2.6 times the measured."}, "notes": ["BoltzTraP2 interpolated the bands from 145 irreducible k-points. The sums over the Fermi surface are at 300 K, without spin–orbit coupling. The plasma frequency is Drude's, unscreened. All electrons are taken to have one mean free path λ, which isn't calculated. Correlations that make electrons heavier are left out."], "structure": {"cell": {"a": 5.954}, "sites": [["Mg", "4a", 0, 0, 0], ["Ni", "4c", 0.25, 0.25, 0.25], ["Rh", "4d", 0.75, 0.75, 0.75], ["Zn", "4b", 0.5, 0.5, 0.5]], "relaxed_in": "r²SCAN", "starting_structure": "a calculated one from the Open Quantum Materials Database"}, "values": {"plasma_frequency_eV": 5.41, "rms_fermi_velocity_1e5_m_per_s": 5.9, "resistivity_times_mean_free_path_1e-16_ohm_m2": 11.5}, "ground_state": {"method": "r²SCAN", "program": "dft", "energy_above_hull_meV_per_atom": 16, "magnetic_order": "none"}, "notes_on_the_results": {"notes": ["On their own k-mesh, these sums have 0.42 states per eV and atom at the Fermi level."]}, "run_times": {"this_property": ["r²SCAN single point with band energies, 3 runs (4 atoms, 1,024 k-points): from 6 s (bands at 56 k-points) to 11 s (bands at 320 k-points) on 4 vCPUs (AMD EPYC), summing to 28 s.", "BoltzTraP2, band interpolation and Boltzmann transport, 2 runs (4 atoms, 4 bands): 8 s (145 irreducible k-points) and 9 s (56 irreducible k-points) on 4 vCPUs (AMD EPYC).", "Together these used 3.0 vCPU-minutes."]}}